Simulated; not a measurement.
{"formula": "FeIr5Al6", "space_group": "Cmmm", "property": "magnetic ground state among collinear orders", "method": {"name": "r²SCAN", "program": "dft", "known_error": "On metals of V to Ni other than oxides and halides in our tests, it told rightly whether a magnet has a net moment or is an antiferromagnet in 82 of 96, made strong magnets' net moments 14% too large on average, and gave moments to 13 of 22 that have no magnetic order. Its competing phases and elements may have used any of our builds. Put on one zero, their energies agreed within 0.13 meV per atom in nine of ten, but about one magnetic run in fifty ended in another state."}, "notes": ["The values leave out spin–orbit coupling."], "values": {"magnetic_order": "none", "kind_of_order_is_decided_in_this_method": true, "net_moment_μB_per_formula_unit": 0.0}, "structure": {"cell": {"a": 4.198, "b": 12.598, "c": 5.936}, "sites": [["Fe", "2a", 0, 0, 0], ["Ir", "2d", 0, 0, 0.5], ["Ir", "4i", 0, 0.3335, 0], ["Ir", "4j", 0, 0.3322, 0.5], ["Al", "4l", 0, 0.5, 0.2411], ["Al", "8n", 0, 0.1626, 0.2447]], "relaxed_in": "r²SCAN", "starting_structure": "a calculated one from the Alexandria database"}, "ground_state": {"method": "r²SCAN", "program": "dft", "energy_above_hull_meV_per_atom": 0}, "notes_on_the_results": {"notes": ["No lower state came from starting with parallel or opposed spins."]}}